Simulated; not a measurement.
{"formula": "BaCaTe2", "space_group": "R-3m", "property": "infrared spectrum", "method": {"name": "r²SCAN+rVV10, from the harmonic vibrations at Γ and the Born charges, with the response to a field in r²SCAN", "program": "dft", "known_error": "In our tests of r²SCAN on 200 measured infrared and Raman lines of 41 crystals, half of the frequencies were within 1.6% and nine in ten within 7%, soft ones worst, but no intensity was compared with a measurement."}, "notes": ["By symmetry, the optical modes are A1g + Eg, seen in Raman spectra alone; and 2A2u + 2Eu, seen in infrared spectra alone.", "Only a few kinds of bond are examined in naming a mode's motion, so it may also stretch others.", "The lines are at their harmonic, transverse frequencies. Stability away from Γ wasn't calculated. Intensities are areas, averaged over directions and for a mole of the formula as it's written. A relative one has the largest as 100, and is null where symmetry forbids the line. Brackets give the direction of the field that is absorbed. Only the main shares of the kinetic energy are given.", "The values leave out spin–orbit coupling.", "The remaining notes are on the crystal's structure and ground state.", "The gap in r²SCAN+rVV10 is typically 20 to 30% too narrow, by our tests.", "With spin–orbit coupling a gap in r²SCAN+rVV10 is usually too narrow, so it needn't be nearer the real one than the gap without."], "values": {"infrared_active_lines": 4, "strongest_line_cm-1": 146, "its_intensity_km_per_mol": 481, "total_intensity_km_per_mol": 823, "highest_polar_longitudinal_frequency_cm-1": 207, "lines": [{"frequency_cm-1": 87, "symmetry": "Eg", "relative_intensity": null, "raman_active": true, "kinetic_energy": "Te 100%"}, {"frequency_cm-1": 88, "symmetry": "Eu (⊥ c)", "relative_intensity": 17, "raman_active": false, "kinetic_energy": "Ba 67%, Te 23%"}, {"frequency_cm-1": 109, "symmetry": "A1g", "relative_intensity": null, "raman_active": true, "kinetic_energy": "Te 100%"}, {"frequency_cm-1": 110, "symmetry": "A2u (∥ c)", "relative_intensity": 35, "raman_active": false, "kinetic_energy": "Ba 60%, Te 38%"}, {"frequency_cm-1": 146, "symmetry": "Eu (⊥ c)", "relative_intensity": 100, "raman_active": false, "kinetic_energy": "Ca 81%, Te 18%", "motion": "stretches Ca–Te"}, {"frequency_cm-1": 187, "symmetry": "A2u (∥ c)", "relative_intensity": 19, "raman_active": false, "kinetic_energy": "Ca 89%", "motion": "stretches Ca–Te"}]}, "structure": {"cell": {"a": 4.718, "c": 23.214}, "sites": [["Ba", "3a", 0, 0, 0], ["Ca", "3b", 0, 0, 0.5], ["Te", "6c", 0, 0, 0.2415]], "relaxed_in": "r²SCAN+rVV10", "starting_structure": "a calculated one from the Alexandria database"}, "ground_state": {"method": "r²SCAN+rVV10", "program": "dft", "energy_above_hull_meV_per_atom": 25, "magnetic_order": "none"}, "notes_on_the_results": {"notes": ["The Born charges, as means over directions and each element's atoms, are 2.57 for Ba, 2.35 for Ca and −2.46 for Te."]}, "run_times": {"this_property": ["r²SCAN+rVV10 finite-difference Γ-point phonons with their ground state (4 atoms, 108 k-points): 10 s on 16 vCPUs (Intel Xeon).", "r²SCAN DFPT permittivity and Born charges with their ground state (4 atoms, 108 k-points, further k-points of its own for the field's response): 29 s on 4 vCPUs (AMD EPYC).", "Together these used 4.6 vCPU-minutes."]}}